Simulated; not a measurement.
{"formula": "EuGeSbO6", "space_group": "P312", "property": "Bader charges", "method": {"name": "r²SCAN, with Bader's analysis of the density", "program": "our DFT code", "known_error": "In our tests on over 100 crystals, our DFT code's and VASP's mean charges of an element differed by 0.01 e in the median, and by about 0.3 e at most, in perchlorates, where our DFT code's match a calculation with all the electrons."}, "notes": ["A Bader charge is not an oxidation state: in a salt it's usually smaller, and in an alloy it also counts how the atoms share the space.", "Our own script averages the atoms' charges, and gives any maximum of the density on a bond between two like atoms of a non-metal or metalloid to those atoms.", "The values leave out spin–orbit coupling.", "The remaining notes are on the crystal's structure and ground state.", "r²SCAN puts Eu's filled 4f levels too high, which narrows the gap of a compound of divalent Eu or closes it, and its volume can be 5% too small. It also binds trivalent Eu too weakly, by about 0.6 eV for each Eu atom beyond its usual error, in our test against measurement.", "Beside the open 4f shell of trivalent Ce, Eu or Yb, the gap in r²SCAN usually opens at the 4f levels, and was 4 to 8 times too narrow in our tests on five oxides.", "r²SCAN can choose the wrong magnetic order, or give one to a crystal that really has none."], "caution": "The crystal's structure or ground state is in some doubt; see the notes after the results.", "values": {"mean_charges_e": {"Eu": 2.24, "Ge": 2.54, "Sb": 3.07, "O": -1.31}, "mean_basin_volumes_Å3": {"Eu": 15.7, "Ge": 6.1, "Sb": 8.9, "O": 13.7}}, "structure": {"cell": {"a": 5.097, "c": 5.025}, "sites": [["Eu", "1a", 0, 0, 0], ["Ge", "1d", "1/3", "2/3", 0.5], ["Sb", "1f", "2/3", "1/3", 0.5], ["O", "6l", 0.0118, 0.3737, 0.7137]], "relaxed_in": "r²SCAN", "starting_structure": "a guess, made by putting other elements into another crystal's structure, and relaxing or resizing it with learned potentials"}, "ground_state": {"method": "r²SCAN", "program": "our DFT code", "energy_above_hull_meV_per_atom": 0, "magnetic_order": "ferromagnetic", "kind_of_order_is_decided_in_this_method": false}, "notes_on_the_results": {"notes": ["The remaining notes are on the crystal's structure and ground state.", "Its Eu has a moment of about 6 μB, which marks it as trivalent, or nearly so. The real trivalent ion has no moment in its ground state, since its orbital moment, which is left out here, cancels its spin. r²SCAN also puts its one empty majority-spin 4f level at or just above the Fermi level, which closes any real gap or makes it far too narrow.", "The magnetic order is undecided, since the lowest states are too close to rank with confidence.", "A distortion to a lower symmetry strains the crystal by up to 0.6% and shifts atoms by up to 0.01 Å, which is averaged out in the structure that is given."]}, "run_times": {"this_property": ["Our DFT code, r²SCAN single point with Bader charges (9 atoms, 360 k-points, spin-polarised): 89 s on 16 vCPUs (Intel Xeon)."]}}